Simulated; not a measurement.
{"formula": "Cu3Fe4V6O24", "space_group": "P-1", "property": "altermagnetism and spin splitting", "method": {"name": "r²SCAN+U (U = 3 eV on Cu, 2.5 eV on Fe and 1 eV on V)", "program": "dft", "known_error": "Its classing of a given order agreed with a second analysis for all 137 antiferromagnets in our tests, so it is as sure as the calculated order and structure."}, "notes": ["These values belong to the calculated collinear order, which may well not be the real one, and another order would have others.", "The remaining notes are on the crystal's structure and ground state.", "In our tests on ten oxides and oxychlorides of divalent Cu, the gap in r²SCAN with a U missed measured ones by 0.4 eV on average, and was from 1.0 too narrow to 0.4 too wide.", "r²SCAN+U can choose the wrong magnetic order, or give one to a crystal that really has none.", "Where Cu is beyond divalent, the gap and the moments can be false: r²SCAN with a U gave both to LaCuO₃, whose films are paramagnetic metals (Wang et al., arXiv:2504.07369, 2025)."], "structure": {"cell": {"a": 6.575, "b": 8.037, "c": 9.766, "alpha": 106.22, "beta": 103.91, "gamma": 102.19}, "sites": [["Cu", "1a", 0, 0, 0], ["Cu", "2i", 0.2766, 0.7916, 0.2886], ["Fe", "2i", 0.0432, 0.7061, 0.5108], ["Fe", "2i", 0.3797, 0.4477, 0.1094], ["V", "2i", 0.1083, 0.6037, 0.8364], ["V", "2i", 0.2213, 0.1548, 0.7709], ["V", "2i", 0.4097, 0.2309, 0.377], ["O", "2i", 0.0044, 0.2126, 0.6693], ["O", "2i", 0.0754, 0.5579, 0.6459], ["O", "2i", 0.1252, 0.5209, 0.149], ["O", "2i", 0.1293, 0.8183, 0.92], ["O", "2i", 0.1835, 0.9385, 0.6853], ["O", "2i", 0.2088, 0.1915, 0.955], ["O", "2i", 0.2355, 0.2796, 0.4731], ["O", "2i", 0.2996, 0.0153, 0.2532], ["O", "2i", 0.3312, 0.5379, 0.9246], ["O", "2i", 0.3413, 0.7373, 0.49], ["O", "2i", 0.44, 0.3671, 0.2724], ["O", "2i", 0.4757, 0.2694, 0.7699]], "relaxed_in": "r²SCAN+U (U = 3 eV on Cu, 2.5 eV on Fe and 1 eV on V)", "starting_structure": "a measured one from the Crystallography Open Database"}, "values": {"is_altermagnet": false, "largest_spin_moment_within_a_sphere_μB": 3.92}, "ground_state": {"method": "r²SCAN+U", "program": "dft", "energy_above_hull_meV_per_atom": 0, "magnetic_order": "antiferromagnetic"}, "notes_on_the_results": {"notes": ["In the calculated order, spins are opposed in all of the Cu2–Fe1 pairs at 3.09 Å and in all of the Cu2–Fe2 pairs at 3.13 Å. An element's sites are numbered as they come in the structure. The real crystal's pattern can be another.", "It isn't an altermagnet, since a translation takes one spin's atoms to the other's, which makes the two spins' bands the same at every k-point. None of the orders that were searched is one."]}}